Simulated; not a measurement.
{"series": "Capture at the (0/-1) level of Ca_Ga in β-Ga₂O₃, alone and with a neighbouring defect", "what_changes": "the neighbour", "about": "These values are gathered from the members' own records, and the series may have further members that aren't given here. A pair of members is compared in the methods that have both. The methods disagree on it if two put it in opposite orders, each by more than any stated margin, and it's otherwise too close to tell if one is within that margin. Signs are counted likewise. A percentage is null where the mean size is within the margin. Agreement between methods doesn't show that they're right.", "quantities": [{"quantity": "the level above the valence band, in eV", "methods_and_checks": ["DFT, in supercells of 120 to 224 sites, with the screened hybrid HSE06, r²SCAN with 1/ε∞ of exact exchange (DD-r²SCAN), the middle-range hybrid HISS and plain r²SCAN. Each has its own band edges and its own curves, along the line between the two charges' minima. A small v is a vacancy. HSE06's levels passed their lab check, missing 55 measured ones, mostly in Si, Ge and GaN, by 0.13 eV on average (10% of the gap), while HISS's and r²SCAN's failed it. HSE06's differences within a host missed by 0.14 eV, nearly their own mean size, its only three in oxides were about 0.4 eV too shallow, and no gate oxide or silicon nitride was checked."], "members": [{"member": "Ca_Ga", "note": "It lies on site 2 of Ga's 2 kinds (6 O at a mean 2.00 Å in the crystal).", "HSE06": 0.77, "DD-r²SCAN": 1.56, "HISS": 1.39, "r²SCAN": 0.19}, {"member": "Ca_Ga–v_Ga", "note": "It lies on site 1 of Ga's 2 kinds (4 O at a mean 1.84 Å in the crystal) and site 2 of Ga's 2 kinds (6 O at a mean 2.00 Å in the crystal). Its own record has further notes. The search for starts, in HSE06 or r²SCAN, met a state well under its own lowest Ca_Ga–v_Ga(0), at this charge or another, in which the host had rearranged further or another defect had formed. That state wasn't taken as a start.", "HSE06": 1.69, "DD-r²SCAN": 2.52, "HISS": 2.35, "r²SCAN": 0.9}, {"member": "Ca_Ga–Li_Ga", "note": "It lies on site 1 of Ga's 2 kinds (4 O at a mean 1.84 Å in the crystal) and site 2 of Ga's 2 kinds (6 O at a mean 2.00 Å in the crystal). Its own record has further notes. In Ca_Ga–Li_Ga(0), Li has left its site.", "HSE06": 1.65, "DD-r²SCAN": 2.34, "HISS": 2.25}, {"member": "Be_Ga–Ca_Ga", "note": "It lies on site 1 of Ga's 2 kinds (4 O at a mean 1.84 Å in the crystal) and site 2 of Ga's 2 kinds (6 O at a mean 2.00 Å in the crystal). Its own record has further notes.", "HSE06": 1.57, "DD-r²SCAN": 2.01, "HISS": 2.09}, {"member": "Ca_Ga–N_O", "note": "It lies on site 2 of Ga's 2 kinds (6 O at a mean 2.00 Å in the crystal) and site 3 of O's 3 kinds (3 Ga at a mean 1.87 Å in the crystal). 0 is never the stable charge if another defect of the same atoms counts at +1. Its own record has further notes.", "DD-r²SCAN": 2.57, "HISS": 2.66, "r²SCAN": 1.16}, {"member": "Al_Ga–Ca_Ga", "note": "It lies on site 2 of Ga's 2 kinds (6 O at a mean 2.00 Å in the crystal) and site 2 of Ga's 2 kinds (6 O at a mean 2.00 Å in the crystal).", "HSE06": 0.81, "DD-r²SCAN": 1.6, "HISS": 1.42}, {"member": "Ca_Ga–Fe_Ga", "note": "It lies on site 2 of Ga's 2 kinds (6 O at a mean 2.00 Å in the crystal) and site 2 of Ga's 2 kinds (6 O at a mean 2.00 Å in the crystal).", "HSE06": 1.29, "DD-r²SCAN": 1.53, "HISS": 1.43}, {"member": "Ca_Ga–Zn_Ga", "note": "It lies on site 1 of Ga's 2 kinds (4 O at a mean 1.84 Å in the crystal) and site 2 of Ga's 2 kinds (6 O at a mean 2.00 Å in the crystal). Its own record has further notes.", "HSE06": 0.98, "DD-r²SCAN": 1.75, "HISS": 1.55}, {"member": "Ca_Ga–In_Ga", "note": "It lies on site 2 of Ga's 2 kinds (6 O at a mean 2.00 Å in the crystal) and site 2 of Ga's 2 kinds (6 O at a mean 2.00 Å in the crystal).", "HSE06": 0.78, "DD-r²SCAN": 1.57, "HISS": 1.4}]}, {"quantity": "the mean of the two charges' relaxation energies, in eV", "methods_and_checks": ["DFT, in supercells of 120 to 224 sites, with the screened hybrid HSE06, r²SCAN with 1/ε∞ of exact exchange (DD-r²SCAN), the middle-range hybrid HISS and plain r²SCAN. Each has its own band edges and its own curves, along the line between the two charges' minima. A small v is a vacancy. These missed their lab check: 20 in HSE06, mostly in GaN, were too large by 0.17 eV on average (53% of their mean), as an offset and not a factor, though changes within a host were good to 28%."], "members": [{"member": "Ca_Ga", "note": "It lies on site 2 of Ga's 2 kinds (6 O at a mean 2.00 Å in the crystal). HSE06's and r²SCAN's rest on an extended curve.", "HISS": 1.42}, {"member": "Ca_Ga–v_Ga", "note": "It lies on site 1 of Ga's 2 kinds (4 O at a mean 1.84 Å in the crystal) and site 2 of Ga's 2 kinds (6 O at a mean 2.00 Å in the crystal). Its own record has further notes.", "HSE06": 1.22, "HISS": 1.41, "r²SCAN": 0.88}, {"member": "Ca_Ga–Li_Ga", "note": "It lies on site 1 of Ga's 2 kinds (4 O at a mean 1.84 Å in the crystal) and site 2 of Ga's 2 kinds (6 O at a mean 2.00 Å in the crystal). Its own record has further notes. In Ca_Ga–Li_Ga(0), Li has left its site. r²SCAN's rests on an extended curve.", "HSE06": 1.67, "DD-r²SCAN": 1.81, "HISS": 1.92}, {"member": "Be_Ga–Ca_Ga", "note": "It lies on site 1 of Ga's 2 kinds (4 O at a mean 1.84 Å in the crystal) and site 2 of Ga's 2 kinds (6 O at a mean 2.00 Å in the crystal). Its own record has further notes. HSE06's, DD-r²SCAN's, HISS's and r²SCAN's rest on an extended curve. In r²SCAN the relaxation energy of Be_Ga–Ca_Ga(0) is from a calculated point that the curves leave out, where the carrier has partly spread.", "HSE06": 3.52, "DD-r²SCAN": 3.94, "HISS": 4.33}, {"member": "Ca_Ga–N_O", "note": "It lies on site 2 of Ga's 2 kinds (6 O at a mean 2.00 Å in the crystal) and site 3 of O's 3 kinds (3 Ga at a mean 1.87 Å in the crystal). 0 is never the stable charge if another defect of the same atoms counts at +1. Its own record has further notes. HSE06's, DD-r²SCAN's, HISS's and r²SCAN's rest on an extended curve.", "HSE06": 3.04, "DD-r²SCAN": 3.31, "HISS": 3.57, "r²SCAN": 2.48}, {"member": "Al_Ga–Ca_Ga", "note": "It lies on site 2 of Ga's 2 kinds (6 O at a mean 2.00 Å in the crystal) and site 2 of Ga's 2 kinds (6 O at a mean 2.00 Å in the crystal). HSE06's and r²SCAN's rest on an extended curve.", "HSE06": 1.12, "HISS": 1.42, "r²SCAN": 0.39}, {"member": "Ca_Ga–Fe_Ga", "note": "It lies on site 2 of Ga's 2 kinds (6 O at a mean 2.00 Å in the crystal) and site 2 of Ga's 2 kinds (6 O at a mean 2.00 Å in the crystal).", "HSE06": 1.08, "DD-r²SCAN": 1.05, "HISS": 1.17}, {"member": "Ca_Ga–Zn_Ga", "note": "It lies on site 1 of Ga's 2 kinds (4 O at a mean 1.84 Å in the crystal) and site 2 of Ga's 2 kinds (6 O at a mean 2.00 Å in the crystal). Its own record has further notes. r²SCAN's rests on an extended curve.", "HSE06": 1.15, "DD-r²SCAN": 1.34, "HISS": 1.42, "r²SCAN": 0.68}, {"member": "Ca_Ga–In_Ga", "note": "It lies on site 2 of Ga's 2 kinds (6 O at a mean 2.00 Å in the crystal) and site 2 of Ga's 2 kinds (6 O at a mean 2.00 Å in the crystal). HSE06's and r²SCAN's rest on an extended curve.", "HISS": 1.41}]}, {"quantity": "the classical barrier to capturing an electron, in eV, where the level is in the gap and the curves give one under 2.5", "methods_and_checks": ["DFT, in supercells of 120 to 224 sites, with the screened hybrid HSE06, r²SCAN with 1/ε∞ of exact exchange (DD-r²SCAN), the middle-range hybrid HISS and plain r²SCAN. Each has its own band edges and its own curves, along the line between the two charges' minima. A small v is a vacancy. These missed their lab check: half of 16 in HSE06 were 0.12 to 2.3 eV where the measured activation energy is under 0.09, so a high one doesn't show that the real capture is slow."], "members": [{"member": "Ca_Ga", "note": "It lies on site 2 of Ga's 2 kinds (6 O at a mean 2.00 Å in the crystal)."}, {"member": "Ca_Ga–v_Ga", "note": "It lies on site 1 of Ga's 2 kinds (4 O at a mean 1.84 Å in the crystal) and site 2 of Ga's 2 kinds (6 O at a mean 2.00 Å in the crystal). Its own record has further notes. HSE06's, DD-r²SCAN's and r²SCAN's rest on an extended curve."}, {"member": "Ca_Ga–Li_Ga", "note": "It lies on site 1 of Ga's 2 kinds (4 O at a mean 1.84 Å in the crystal) and site 2 of Ga's 2 kinds (6 O at a mean 2.00 Å in the crystal). Its own record has further notes. In Ca_Ga–Li_Ga(0), Li has left its site.", "HSE06": 0.09, "r²SCAN": 0.07}, {"member": "Be_Ga–Ca_Ga", "note": "It lies on site 1 of Ga's 2 kinds (4 O at a mean 1.84 Å in the crystal) and site 2 of Ga's 2 kinds (6 O at a mean 2.00 Å in the crystal). Its own record has further notes. DD-r²SCAN's and r²SCAN's rest on an extended curve."}, {"member": "Ca_Ga–N_O", "note": "It lies on site 2 of Ga's 2 kinds (6 O at a mean 2.00 Å in the crystal) and site 3 of O's 3 kinds (3 Ga at a mean 1.87 Å in the crystal). 0 is never the stable charge if another defect of the same atoms counts at +1. Its own record has further notes. DD-r²SCAN's rests on an extended curve."}, {"member": "Al_Ga–Ca_Ga", "note": "It lies on site 2 of Ga's 2 kinds (6 O at a mean 2.00 Å in the crystal) and site 2 of Ga's 2 kinds (6 O at a mean 2.00 Å in the crystal). r²SCAN's rests on an extended curve."}, {"member": "Ca_Ga–Fe_Ga", "note": "It lies on site 2 of Ga's 2 kinds (6 O at a mean 2.00 Å in the crystal) and site 2 of Ga's 2 kinds (6 O at a mean 2.00 Å in the crystal)."}, {"member": "Ca_Ga–Zn_Ga", "note": "It lies on site 1 of Ga's 2 kinds (4 O at a mean 1.84 Å in the crystal) and site 2 of Ga's 2 kinds (6 O at a mean 2.00 Å in the crystal). Its own record has further notes. HSE06's, DD-r²SCAN's, HISS's and r²SCAN's rest on an extended curve."}, {"member": "Ca_Ga–In_Ga", "note": "It lies on site 2 of Ga's 2 kinds (6 O at a mean 2.00 Å in the crystal) and site 2 of Ga's 2 kinds (6 O at a mean 2.00 Å in the crystal)."}]}, {"quantity": "the classical barrier to capturing a hole, in eV, where the level is in the gap and the curves give one under 2.5", "methods_and_checks": ["DFT, in supercells of 120 to 224 sites, with the screened hybrid HSE06, r²SCAN with 1/ε∞ of exact exchange (DD-r²SCAN), the middle-range hybrid HISS and plain r²SCAN. Each has its own band edges and its own curves, along the line between the two charges' minima. A small v is a vacancy. These missed their lab check: half of 16 in HSE06 were 0.12 to 2.3 eV where the measured activation energy is under 0.09, so a high one doesn't show that the real capture is slow."], "members": [{"member": "Ca_Ga", "note": "It lies on site 2 of Ga's 2 kinds (6 O at a mean 2.00 Å in the crystal). HSE06's, DD-r²SCAN's, HISS's and r²SCAN's rest on an extended curve.", "HSE06": 0.01, "DD-r²SCAN": 0.02, "HISS": 0.0, "r²SCAN": 0.02}, {"member": "Ca_Ga–v_Ga", "note": "It lies on site 1 of Ga's 2 kinds (4 O at a mean 1.84 Å in the crystal) and site 2 of Ga's 2 kinds (6 O at a mean 2.00 Å in the crystal). Its own record has further notes. HSE06's, DD-r²SCAN's, HISS's and r²SCAN's rest on an extended curve.", "r²SCAN": 0.02}, {"member": "Ca_Ga–Li_Ga", "note": "It lies on site 1 of Ga's 2 kinds (4 O at a mean 1.84 Å in the crystal) and site 2 of Ga's 2 kinds (6 O at a mean 2.00 Å in the crystal). Its own record has further notes. In Ca_Ga–Li_Ga(0), Li has left its site. HSE06's, DD-r²SCAN's, HISS's and r²SCAN's rest on an extended curve.", "HSE06": 0.0, "DD-r²SCAN": 0.05, "HISS": 0.02, "r²SCAN": 0.03}, {"member": "Be_Ga–Ca_Ga", "note": "It lies on site 1 of Ga's 2 kinds (4 O at a mean 1.84 Å in the crystal) and site 2 of Ga's 2 kinds (6 O at a mean 2.00 Å in the crystal). Its own record has further notes. r²SCAN's rests on an extended curve."}, {"member": "Ca_Ga–N_O", "note": "It lies on site 2 of Ga's 2 kinds (6 O at a mean 2.00 Å in the crystal) and site 3 of O's 3 kinds (3 Ga at a mean 1.87 Å in the crystal). 0 is never the stable charge if another defect of the same atoms counts at +1. Its own record has further notes.", "HSE06": 0.0, "DD-r²SCAN": 0.04, "HISS": 0.01}, {"member": "Al_Ga–Ca_Ga", "note": "It lies on site 2 of Ga's 2 kinds (6 O at a mean 2.00 Å in the crystal) and site 2 of Ga's 2 kinds (6 O at a mean 2.00 Å in the crystal). HSE06's, DD-r²SCAN's, HISS's and r²SCAN's rest on an extended curve.", "HSE06": 0.0, "DD-r²SCAN": 0.03, "HISS": 0.0, "r²SCAN": 0.02}, {"member": "Ca_Ga–Fe_Ga", "note": "It lies on site 2 of Ga's 2 kinds (6 O at a mean 2.00 Å in the crystal) and site 2 of Ga's 2 kinds (6 O at a mean 2.00 Å in the crystal). HSE06's, DD-r²SCAN's and r²SCAN's rest on an extended curve.", "HSE06": 0.03, "HISS": 0.05, "r²SCAN": 0.02}, {"member": "Ca_Ga–Zn_Ga", "note": "It lies on site 1 of Ga's 2 kinds (4 O at a mean 1.84 Å in the crystal) and site 2 of Ga's 2 kinds (6 O at a mean 2.00 Å in the crystal). Its own record has further notes. DD-r²SCAN's, HISS's and r²SCAN's rest on an extended curve.", "HSE06": 0.0, "DD-r²SCAN": 0.09, "HISS": 0.02, "r²SCAN": 0.03}, {"member": "Ca_Ga–In_Ga", "note": "It lies on site 2 of Ga's 2 kinds (6 O at a mean 2.00 Å in the crystal) and site 2 of Ga's 2 kinds (6 O at a mean 2.00 Å in the crystal). HSE06's, DD-r²SCAN's, HISS's and r²SCAN's rest on an extended curve.", "HSE06": 0.01, "DD-r²SCAN": 0.02, "HISS": 0.0, "r²SCAN": 0.02}]}]}